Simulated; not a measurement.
{"formula": "Ca3Pd2Zn", "space_group": "Pnma", "property": "plasma frequency and Fermi velocity", "method": {"name": "r²SCAN", "program": "The DFT code and BoltzTraP2 26.3.1", "known_error": "In our tests on 28 metals, its plasma frequencies missed the measured ones by 13% in the median and were mostly too high, most of all in the magnets Fe and FeSn, at 1.7 and 2.6 times the measured."}, "notes": ["BoltzTraP2 interpolated the bands from 1116 irreducible k-points. The sums over the Fermi surface are at 300 K, without spin–orbit coupling. The plasma frequency is Drude's, unscreened. All electrons are taken to have one mean free path λ, which isn't calculated. Correlations that make electrons heavier are left out."], "structure": {"cell": {"a": 11.714, "b": 4.287, "c": 11.693}, "sites": [["Ca", "4c", 0.0546, 0.25, 0.1205], ["Ca", "4c", 0.2009, 0.25, 0.8085], ["Ca", "4c", 0.3774, 0.25, 0.0625], ["Pd", "4c", 0.3054, 0.25, 0.4963], ["Pd", "4c", 0.4699, 0.25, 0.8141], ["Zn", "4c", 0.1285, 0.25, 0.3721]], "relaxed_in": "r²SCAN", "starting_structure": "a calculated one from the Alexandria database"}, "values": {"plasma_frequency_eV": 2.94, "rms_fermi_velocity_1e5_m_per_s": 4.25, "resistivity_times_mean_free_path_1e-16_ohm_m2": 25.9, "lowest_plasma_frequency_eV": 2.51, "highest_plasma_frequency_eV": 3.33, "resistivity_times_mean_free_path_along_best_axis_1e-16_ohm_m2": 21.2, "resistivity_times_mean_free_path_along_worst_axis_1e-16_ohm_m2": 33.1}, "ground_state": {"method": "r²SCAN", "program": "dft", "energy_above_hull_meV_per_atom": 33, "magnetic_order": "none"}, "notes_on_the_results": {"notes": ["The plasma frequency is 3.33 eV along b, 2.90 along a and 2.51 along c, with a root mean square of 2.94. On their own k-mesh, these sums have 0.45 states per eV and atom at the Fermi level.", "The resistivity times λ is 21.2 × 10⁻¹⁶ Ω m² along b, 25.9 along a and 33.1 along c, with a harmonic mean of 25.9."]}, "run_times": {"this_property": ["r²SCAN single point with band energies, 10 runs (24 atoms, 84 k-points): from 18 s (bands at 32 k-points) to 3.9 min (bands at 558 k-points) on 16 vCPUs, summing to 17 min.", "BoltzTraP2, band interpolation and Boltzmann transport, 5 runs (24 atoms): from 2 s (10 bands, 180 irreducible k-points) to 8 s (12 bands, 1,116 irreducible k-points) on 4 vCPUs (AMD EPYC), summing to 21 s.", "Together these used 4.5 vCPU-hours."]}}